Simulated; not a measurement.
{"material": "amorphous SiO₂/largely crystalline HfO₂ with an oxide layer of 75% Po and 25% In", "family": "dipole layers between amorphous silica and largely crystalline hafnia", "design": {"dopant": "Po", "codopant": "In", "share": 25}, "added_cations_1e14_per_cm2": {"In": 1.81, "Po": 5.44}, "method": "Learned potentials made this structure. NEP89 quenched the two films, and PET-MAD relaxed them, and then, with every mass set to 25 u, melted the middle of the stack at 5000 K, held it at 3200 K for 4.5 ps, cooled it to 1400 K in 9 ps and then to 100 K, and relaxed it. r²SCAN at 500 eV (PAW, Γ point, dipole correction) then relaxed it for up to 12 steps, towards 0.12 eV/Å. Atoms tagged 0 stayed where the potentials put them, and those tagged 2 moved as one body. The undoped stacks' and crystalline oxides' values were calculated beforehand in the DFT code, with the same PAW files. A threshold shift is the vacuum step of a blank, which is the same stack with a layer of HfO₂, less this stack's.", "check_against_measurements": "This method missed its check: for six elements, differences between mean shifts were 0.32 V off, where 0.25 was allowed and predicting no change gives 0.44. That supports a large change's direction, and not its size. The other quantities are unchecked. No measured shift was compared for In. No measured shift was compared for Po.", "limits": "There is no silicon channel, gate metal or fixed charge, and the layer was put at the interface by hand. The potentials have no explicit long-range electrostatics. PET-MAD's energies favour large dipoles more than r²SCAN's do, so it probably exaggerates differences between layers. The slab's free faces can set its gap. The melt's height is fixed by an assumed volume for each oxide, which the added thickness mostly repeats.", "note": "This is one small glass. Its step scatters from glass to glass by 0.6 to 1.2 V, depending on the layer, so only the mean of many is a prediction. A state's shares are as the DFT code divides it among the atoms, and another division would give other shares.", "zero_of_the_shifts": "The blank only adds HfO₂ to HfO₂, which should shift nothing, yet its vacuum step lies 0.26 ± 0.05 V from that of the stack with no layer, for an unknown cause. So the zero of these shifts is unsure by about that much, and those from the blank were mostly more negative than the measured ones.", "threshold_shift_of_all_cells_V": {"mean": -0.716, "standard_error": 0.068, "cells": 125, "mean_from_the_stack_with_no_layer": -0.455}, "r2SCAN": {"vacuum_step_hafnia_less_silica_eV": 0.406, "slab_gap_eV": 1.264, "highest_filled_state_shares": {"Si": 0.0, "O": 0.95, "Hf": 0.05, "Po": 0.0, "In": 0.0}, "lowest_empty_state_shares": {"Si": 0.04, "O": 0.47, "Hf": 0.0, "Po": 0.5, "In": 0.0}, "threshold_shift_V": -2.19, "largest_force_left_eV_per_angstrom": 0.26, "dopants": {"In": {"effective_coordination_number": 4.17, "oxygen_bond_angstrom": 2.087, "share_of_its_oxygens_on_Si": 0.67, "share_of_its_oxygens_on_Hf": 0.22}, "Po": {"effective_coordination_number": 3.82, "oxygen_bond_angstrom": 2.107, "share_of_its_oxygens_on_Si": 0.71, "share_of_its_oxygens_on_Hf": 0.29}}, "Si_O_Si_bridges": 37, "oxygens_on_one_Si": 22, "O_O_bonds": 0}, "structure_from_the_learned_potentials": {"cell_angstrom": [10.5, 10.5, 30.0], "elements": "Si Si Si O O Si O Si O O O O O Si O Si O Si O O O Si O O Si O O O O O Si Si Si O Si Si O Si O O O O Si O Si O O O O O Si Si O O O Si Si O O O Si O O Si O O O O O O O O O O Hf O Hf Hf Hf O O Hf O O O O O O Hf Hf O Hf Hf O O Hf Hf O O Hf Hf Hf O O O Hf O Hf O Hf Hf O O O O O Hf O O Hf O O O O O O O O O O Hf O O O O O Hf O O Hf O O O Hf Po O O O O Po O O O O Po Po In O O O O Po O Po O O In", "tags": "01111111100001010101110111110010001100111110011111000000000100001001011121112222112112211221212212122121211122121112112211112121121122212122222111111111111111111111111", "positions_angstrom": [[6.223, 4.49, 6.738], [5.858, 4.354, 9.804], [8.242, 2.89, 10.944], [2.833, 2.184, 12.073], [9.132, 5.482, 14.141], [1.571, 5.545, 10.858], [1.051, 4.874, 9.5], [7.66, 5.073, 14.68], [1.292, 3.946, 13.6], [4.187, 0.811, 6.088], [7.568, 8.087, 6.189], [6.368, 3.982, 8.266], [7.666, 4.291, 5.99], [5.448, 7.065, 13.776], [9.73, 7.758, 7.67], [10.43, 3.774, 17.952], [4.166, 2.169, 8.282], [8.204, 2.19, 13.958], [9.373, 4.705, 7.925], [7.194, 4.084, 10.707], [0.284, 8.651, 11.542], [10.232, 8.54, 15.161], [4.89, 8.663, 6.543], [8.692, 2.736, 12.48], [3.783, 3.486, 11.8], [5.258, 5.856, 9.921], [8.365, 7.195, 10.486], [6.734, 9.323, 10.729], [3.679, 10.112, 8.381], [10.27, 10.38, 7.398], [6.547, 0.36, 10.17], [9.988, 9.17, 8.412], [6.169, 7.696, 6.998], [6.127, 0.39, 8.563], [7.594, 8.338, 9.706], [7.683, 5.29, 17.795], [9.416, 6.224, 5.641], [9.2, 7.764, 6.136], [9.61, 3.204, 10.144], [9.01, 9.065, 14.212], [5.459, 2.428, 16.639], [0.32, 5.843, 11.825], [1.523, 8.605, 10.508], [8.571, 9.499, 9.089], [10.389, 3.931, 8.937], [4.983, 0.734, 10.624], [7.662, 1.424, 10.55], [4.582, 10.099, 15.667], [3.059, 8.378, 16.821], [4.756, 3.708, 13.078], [9.216, 4.729, 6.294], [3.746, 9.859, 6.761], [6.428, 7.874, 8.622], [5.076, 3.48, 6.133], [2.205, 9.547, 6.22], [0.645, 10.102, 6.065], [0.906, 2.618, 6.395], [0.977, 9.071, 9.032], [0.717, 1.18, 5.593], [7.452, 3.475, 14.626], [3.995, 2.358, 6.662], [5.842, 6.102, 6.7], [2.51, 2.918, 6.269], [4.596, 0.791, 9.044], [4.719, 3.4, 10.468], [0.59, 2.769, 8.015], [10.373, 3.712, 5.718], [2.214, 7.021, 10.354], [10.183, 8.895, 5.37], [4.899, 8.561, 20.822], [7.125, 1.022, 13.97], [0.418, 3.503, 16.424], [9.771, 4.726, 22.808], [9.33, 5.023, 18.088], [9.762, 5.621, 20.293], [1.128, 5.72, 21.029], [1.022, 0.591, 23.101], [6.271, 8.499, 24.198], [2.767, 3.253, 24.2], [6.271, 9.973, 22.809], [4.368, 0.618, 21.059], [9.048, 1.851, 20.09], [6.27, 2.001, 22.615], [9.652, 7.628, 19.593], [1.329, 8.714, 20.936], [4.519, 1.956, 24.573], [1.021, 1.961, 24.573], [0.94, 9.635, 15.419], [5.371, 2.781, 18.558], [9.771, 3.255, 24.201], [2.772, 9.976, 22.815], [10.05, 9.312, 20.647], [6.268, 3.252, 24.2], [4.97, 7.409, 18.339], [1.021, 7.209, 24.574], [9.774, 8.504, 24.202], [6.178, 0.076, 20.41], [2.771, 2.003, 22.615], [9.464, 10.149, 18.871], [4.521, 0.589, 23.1], [4.518, 5.838, 23.094], [4.79, 9.308, 17.678], [6.274, 7.25, 22.611], [4.383, 5.934, 20.855], [8.017, 1.956, 24.572], [8.442, 8.556, 18.088], [6.552, 5.889, 13.822], [2.836, 4.706, 19.881], [8.022, 7.206, 24.567], [1.02, 5.843, 23.098], [6.142, 7.085, 20.215], [1.017, 4.403, 24.627], [7.897, 6.091, 20.994], [0.736, 0.755, 20.71], [2.889, 9.242, 11.05], [4.519, 4.398, 24.621], [3.033, 7.86, 20.424], [3.57, 2.72, 19.762], [9.777, 2.006, 22.617], [2.772, 8.502, 24.2], [2.795, 4.764, 11.488], [5.168, 0.554, 18.625], [7.016, 1.859, 19.664], [4.087, 4.571, 18.272], [8.019, 4.399, 24.623], [8.224, 0.196, 21.09], [9.773, 9.976, 22.814], [3.139, 9.508, 19.145], [6.863, 9.255, 16.883], [6.27, 4.723, 22.808], [2.666, 0.847, 19.85], [9.209, 3.715, 20.445], [4.522, 7.204, 24.567], [2.77, 7.253, 22.613], [9.782, 7.255, 22.614], [9.61, 8.055, 16.55], [8.02, 5.838, 23.096], [6.988, 8.914, 19.584], [2.768, 4.726, 22.812], [8.021, 0.588, 23.1], [4.523, 9.646, 24.625], [8.019, 9.648, 24.626], [1.023, 9.652, 24.63], [3.55, 6.175, 17.082], [0.976, 2.08, 13.138], [1.772, 6.043, 16.341], [6.783, 4.212, 18.507], [4.485, 7.173, 15.105], [7.488, 5.49, 16.219], [4.285, 2.865, 15.002], [9.667, 1.812, 14.579], [0.445, 7.388, 14.189], [9.75, 2.317, 18.241], [7.462, 6.725, 18.468], [9.485, 7.283, 12.469], [4.436, 7.66, 10.669], [7.027, 9.715, 14.87], [2.577, 6.521, 18.956], [4.037, 4.684, 15.612], [1.959, 1.552, 14.914], [2.111, 1.233, 17.859], [3.113, 8.914, 14.912], [4.362, 6.865, 12.522], [0.594, 1.187, 16.532], [1.044, 4.177, 19.011], [6.116, 8.488, 13.52], [0.564, 5.236, 15.004]]}, "structure_after_r2SCAN": {"cell_angstrom": [10.5, 10.5, 30.0], "elements": "Si Si Si O O Si O Si O O O O O Si O Si O Si O O O Si O O Si O O O O O Si Si Si O Si Si O Si O O O O Si O Si O O O O O Si Si O O O Si Si O O O Si O O Si O O O O O O O O O O Hf O Hf Hf Hf O O Hf O O O O O O Hf Hf O Hf Hf O O Hf Hf O O Hf Hf Hf O O O Hf O Hf O Hf Hf O O O O O Hf O O Hf O O O O O O O O O O Hf O O O O O Hf O O Hf O O O Hf Po O O O O Po O O O O Po Po In O O O O Po O Po O O In", "tags": "01111111100001010101110111110010001100111110011111000000000100001001011121112222112112211221212212122121211122121112112211112121121122212122222111111111111111111111111", "positions_angstrom": [[6.223, 4.49, 6.738], [5.866, 4.37, 9.819], [8.259, 2.883, 10.956], [2.746, 2.32, 12.027], [9.22, 5.759, 14.126], [1.545, 5.615, 10.857], [1.046, 4.87, 9.521], [7.767, 5.282, 14.654], [1.016, 4.085, 13.396], [4.187, 0.811, 6.088], [7.568, 8.087, 6.189], [6.368, 3.982, 8.266], [7.666, 4.291, 5.99], [5.561, 7.201, 13.825], [9.73, 7.758, 7.67], [10.581, 4.198, 17.888], [4.166, 2.169, 8.282], [8.269, 2.349, 13.998], [9.373, 4.705, 7.925], [7.201, 4.062, 10.707], [0.281, 8.782, 11.5], [10.346, 8.831, 15.016], [4.89, 8.663, 6.543], [8.761, 2.775, 12.477], [3.752, 3.583, 11.814], [5.315, 5.892, 9.982], [8.333, 7.215, 10.508], [6.695, 9.324, 10.714], [3.679, 10.112, 8.381], [10.27, 10.38, 7.398], [6.539, 0.368, 10.178], [9.988, 9.17, 8.412], [6.169, 7.696, 6.998], [6.127, 0.39, 8.563], [7.585, 8.34, 9.709], [7.817, 5.672, 17.729], [9.416, 6.224, 5.641], [9.2, 7.764, 6.136], [9.607, 3.173, 10.118], [9.122, 9.335, 14.046], [5.572, 2.938, 16.61], [0.289, 6.01, 11.754], [1.537, 8.659, 10.513], [8.571, 9.499, 9.089], [10.389, 3.931, 8.937], [4.977, 0.759, 10.621], [7.663, 1.41, 10.589], [4.532, 10.334, 15.549], [3.151, 8.683, 16.88], [4.676, 3.811, 13.116], [9.216, 4.729, 6.294], [3.746, 9.859, 6.761], [6.428, 7.874, 8.622], [5.076, 3.48, 6.133], [2.205, 9.547, 6.22], [0.645, 10.102, 6.065], [0.906, 2.618, 6.395], [0.977, 9.071, 9.032], [0.717, 1.18, 5.593], [7.625, 3.686, 14.639], [3.995, 2.358, 6.662], [5.842, 6.102, 6.7], [2.51, 2.918, 6.269], [4.596, 0.791, 9.044], [4.7, 3.452, 10.482], [0.59, 2.769, 8.015], [10.373, 3.712, 5.718], [2.215, 7.071, 10.328], [10.183, 8.895, 5.37], [5.057, 9.019, 20.659], [7.125, 1.244, 13.998], [0.543, 3.868, 16.358], [9.91, 5.201, 22.7], [9.473, 5.428, 17.944], [9.905, 6.107, 20.226], [1.289, 6.177, 20.917], [1.161, 1.066, 22.993], [6.41, 8.974, 24.09], [2.906, 3.728, 24.092], [6.41, 10.448, 22.701], [4.543, 1.059, 20.946], [9.234, 2.311, 20.07], [6.409, 2.476, 22.507], [9.822, 8.058, 19.478], [1.484, 9.215, 20.815], [4.658, 2.431, 24.465], [1.16, 2.436, 24.465], [1.074, 9.901, 15.259], [5.537, 3.182, 18.545], [9.909, 3.73, 24.092], [2.911, 10.451, 22.706], [10.187, 9.748, 20.549], [6.406, 3.727, 24.092], [5.117, 7.802, 18.25], [1.16, 7.684, 24.466], [9.913, 8.979, 24.094], [6.353, 0.468, 20.315], [2.91, 2.478, 22.507], [9.674, 10.554, 18.699], [4.659, 1.064, 22.992], [4.657, 6.313, 22.985], [4.888, 9.698, 17.599], [6.413, 7.725, 22.503], [4.513, 6.399, 20.759], [8.155, 2.432, 24.463], [8.591, 8.957, 17.992], [6.594, 5.961, 13.753], [2.982, 5.118, 19.863], [8.16, 7.682, 24.459], [1.159, 6.318, 22.989], [6.296, 7.502, 20.124], [1.156, 4.878, 24.519], [8.042, 6.537, 20.892], [0.83, 1.236, 20.611], [2.921, 9.274, 11.042], [4.658, 4.873, 24.513], [3.177, 8.3, 20.329], [3.69, 3.141, 19.706], [9.916, 2.481, 22.508], [2.91, 8.977, 24.092], [2.822, 4.913, 11.493], [5.377, 0.943, 18.514], [7.192, 2.283, 19.595], [4.269, 4.993, 18.255], [8.158, 4.874, 24.514], [8.397, 0.628, 20.98], [9.912, 10.451, 22.705], [3.281, 9.968, 19.062], [6.977, 9.625, 16.819], [6.409, 5.198, 22.7], [2.811, 1.276, 19.858], [9.404, 4.19, 20.259], [4.661, 7.68, 24.459], [2.908, 7.728, 22.505], [9.92, 7.73, 22.506], [9.691, 8.417, 16.411], [8.158, 6.313, 22.988], [7.23, 9.294, 19.553], [2.906, 5.201, 22.704], [8.159, 1.063, 22.992], [4.662, 10.121, 24.517], [8.158, 10.123, 24.518], [1.162, 10.127, 24.522], [3.657, 6.514, 17.063], [0.969, 2.166, 13.192], [1.934, 6.692, 16.01], [6.926, 4.635, 18.504], [4.673, 7.312, 15.187], [7.52, 5.779, 16.157], [4.252, 3.013, 15.065], [9.696, 1.925, 14.656], [0.492, 7.64, 14.047], [9.95, 2.706, 18.185], [7.622, 7.129, 18.356], [9.496, 7.44, 12.486], [4.417, 7.672, 10.704], [7.154, 9.9, 14.799], [2.701, 6.924, 18.865], [3.587, 4.758, 15.586], [2.009, 1.908, 14.955], [2.23, 1.686, 17.851], [3.096, 8.981, 14.948], [4.415, 7.096, 12.596], [0.673, 1.547, 16.655], [1.258, 4.612, 18.859], [6.323, 8.567, 13.523], [0.797, 5.473, 14.898]]}, "run_times": ["melt and quench of 2 cells with the learned potential PET-MAD, 64 runs (167 atoms): 2,156 to 4,934 s each on 4 vCPUs (AMD EPYC, Intel Xeon).", "r²SCAN relaxation, 125 runs (167 atoms): 555 to 2,486 s each on 16 vCPUs (AMD EPYC, Intel Xeon).", "HSE06 single point, 4 runs (167 atoms): 668 to 1,699 s each on 16 vCPUs (AMD EPYC, Intel Xeon)."]}